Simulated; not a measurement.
{"formula": "Nb2SiTe4", "space_group": "P2_1/c", "property": "point defect", "of": {"defect": "Nb vacancy", "site": ["Nb", "4e", 0.3536, 0.7124, 0.2501]}, "method": {"name": "HSE06 supercell at one k-point, with the atoms held where r²SCAN+rVV10 left them after a search in PBEsol, and corrected for its size", "program": "VASP 6.6.1, with our DFT code for the band gap and the permittivities, and pydefect 0.10.1 for the correction"}, "notes": ["Charges from +3 to −3 were calculated, in a supercell of 56 atoms whose images lie 10.2 Å apart. There, at one mean-value k-point, away from Γ, VASP relaxed 16 defect structures with PBEsol, and then, with r²SCAN+rVV10, the best at each charge that the defect held. A relaxation stops, often at its first step in the second functional, once it is predicted to gain under 4 meV more in the first or 8 meV in the second, and that gain is counted. One that runs out of steps may have up to 50 meV left. The size correction (after Kumagai and Oba) uses a static permittivity of 9 to 23 by axis, from our DFT code's perturbation theory with r²SCAN. That functional gives this crystal a direct gap of only 0.41 eV, so the permittivity is a rough one, from a coarse k-mesh that avoids the points of high symmetry. Of two sites it is on the one that is lowest at a charge of +1, by 0.01 eV in PBEsol. Its other charges were started only there, and on another site its levels may differ.", "A shallow level's depth isn't the hybrid's own, since the model takes its mass and permittivity from the study in r²SCAN."], "caution": "The crystal's structure or ground state is in some doubt; see the notes after the results.", "structure": {"cell": {"a": 6.36, "b": 7.924, "c": 15.003, "beta": 106.88}, "sites": [["Nb", "4e", 0.1466, 0.0367, 0.2497], ["Nb", "4e", 0.3536, 0.7124, 0.2501], ["Si", "4e", 0.2499, 0.1255, 0.7503], ["Te", "4e", 0.0631, 0.2347, 0.881], ["Te", "4e", 0.1156, 0.733, 0.8808], ["Te", "4e", 0.3845, 0.5176, 0.6188], ["Te", "4e", 0.4362, 0.017, 0.6193]], "relaxed_in": "r²SCAN+rVV10", "starting_structure": "a calculated one from the Materials Project"}, "values": {"host_band_gap_eV": 0.38, "stable_charges": [0, -1], "transition_levels": [{"charges": "0/-1", "above_valence_band_eV": 0.04, "below_conduction_band_eV": 0.33, "kind": "shallow acceptor"}]}, "ground_state": {"method": "r²SCAN+rVV10", "program": "our DFT code", "energy_above_hull_meV_per_atom": 0, "magnetic_order": "none"}, "notes_on_the_results": {"notes": ["VASP then ran HSE06 on five of the defect's structures and on the perfect cell, with the atoms held. Those are the states that were stable in r²SCAN or might become so, and the hybrid hasn't tested any other charge. The valence-band top is the perfect cell's highest level, moved by r²SCAN's step from its k-point to the true top, and the gap of 0.4 eV is HSE06's by our DFT code. These values leave out spin–orbit coupling, which hardly changes the ground state's gap.", "As the Fermi level rises through the gap, the defect's charge goes from 0 to −1. (0/−1) is shallow: no deeper state of its hole was found, and a hydrogen-like model with a calculated band mass of 0.81 free-electron masses binds it by roughly 0.044 eV. No positive state was found to be stable in the gap (though the crossing (+1/−1) lies only 0.10 eV inside the valence band).", "Counting from the valence-band top, the study from r²SCAN+rVV10's energies, in the same gap, has (0/−1) shallow, about 0.044 eV from the valence-band top by a hydrogen-like model.", "At a charge of −1, its 2 nearest Si (at first 2.76 to 2.83 Å away) move about 0.1 Å inwards, its 6 nearest Te (at first 2.83 to 2.95 Å away) move about 0.05 Å outwards, and its nearest Nb (at first 2.89 Å away) moves about 0.15 Å inwards.", "The remaining notes are on the crystal's structure and ground state.", "The ground state's band edges weren't searched for again with spin–orbit coupling, so its gap with that may be too wide.", "In r²SCAN+rVV10, a gap as narrow as this crystal's is often half the real one, or less."], "on_the_method": {"known_error": "This sort of defect wasn't checked systematically, but donors' levels deeper than 0.1 eV were 0.3 eV from measured ones on average, and anion vacancies' 0.5 eV."}}, "run_times": {"this_property": ["Our DFT code, r²SCAN single point (28 atoms, 18 k-points): 20 s on 4 vCPUs (AMD EPYC).", "Our DFT code, r²SCAN single point (28 atoms, 60 k-points): 23 s on 16 vCPUs (AMD EPYC).", "Our DFT code, r²SCAN single point with band energies, 2 runs (28 atoms, 36 k-points): 29 s (bands at 26 k-points) and 50 s (bands at 92 k-points) on 16 vCPUs (AMD EPYC).", "Our DFT code, HSE06 single point with band energies, 3 runs (28 atoms, 16 k-points): from 5.5 min (bands at 3 k-points) to 8.8 min (bands at 9 k-points) on 32 vCPUs (AMD EPYC), summing to 23 min.", "Our DFT code, HSE06 single point (28 atoms, 16 k-points): 3.8 min on 32 vCPUs (AMD EPYC).", "Our DFT code, r²SCAN single point with band energies (28 atoms, 30 k-points, bands at 4 k-points): 14 s on 16 vCPUs (AMD EPYC).", "Our DFT code, r²SCAN DFPT permittivity and Born charges with their ground state (28 atoms, 18 k-points): 17 min on 16 vCPUs (AMD EPYC).", "Our DFT code, r²SCAN DFPT Γ-point phonons with their ground state (28 atoms, 18 k-points): 2.8 h on 16 vCPUs (AMD EPYC).", "pydefect, finite-size charge corrections, 23 runs: 2 to 4 s each on 4 vCPUs, summing to 64 s.", "Its runs, timed or not, include those on the perfect crystal, and the semilocal search for the defect's structures."]}}